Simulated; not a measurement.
{"formula": "RbAgRuCl6", "space_group": "C2", "property": "Bader charges", "method": {"name": "r²SCAN+rVV10, with Bader's analysis of the density", "program": "our DFT code", "known_error": "In our tests on over 100 crystals, our DFT code's and VASP's mean charges of an element differed by 0.01 e in the median, and by about 0.3 e at most, in perchlorates, where our DFT code's match a calculation with all the electrons."}, "notes": ["Sites are numbered by element in the order of the structure's list, and are given only where an element's atoms differ by 0.05 e or more.", "A Bader charge is not an oxidation state: in a salt it's usually smaller, and in an alloy it also counts how the atoms share the space.", "Our own script averages the atoms' charges, and gives any maximum of the density on a bond between two like atoms of a non-metal or metalloid to those atoms.", "The remaining notes are on the crystal's structure and ground state.", "Without a U, the gap in r²SCAN+rVV10 of a compound with moments on an open d shell can be several times too narrow.", "r²SCAN+rVV10 can choose the wrong magnetic order, or give one to a crystal that really has none."], "caution": "The crystal's structure or ground state is in some doubt; see the notes after the results.", "values": {"mean_charges_e": {"Rb": 0.89, "Ag": 0.66, "Ru": 1.41, "Cl": -0.49}, "charges_of_unlike_sites_e": {"Cl1": -0.53, "Cl2": -0.5, "Cl3": -0.46, "Cl4": -0.49, "Cl5": -0.47, "Cl6": -0.5}, "mean_basin_volumes_Å3": {"Rb": 28.0, "Ag": 20.6, "Ru": 12.5, "Cl": 28.4}}, "structure": {"cell": {"a": 13.304, "b": 11.274, "c": 6.898, "beta": 107.69}, "sites": [["Rb", "2a", 0, 0, 0], ["Rb", "2b", 0, 0.429, 0.5], ["Ag", "4c", 0.2416, 0.6269, 0.2034], ["Ru", "4c", 0.2478, 0.224, 0.2591], ["Cl", "4c", 0.1181, 0.1671, 0.4125], ["Cl", "4c", 0.1199, 0.2499, 0.942], ["Cl", "4c", 0.1221, 0.6971, 0.432], ["Cl", "4c", 0.1236, 0.7731, 0.8943], ["Cl", "4c", 0.2229, 0.4179, 0.3445], ["Cl", "4c", 0.2359, 0.5262, 0.8327]], "relaxed_in": "r²SCAN+rVV10", "starting_structure": "a calculated one from the Alexandria database"}, "ground_state": {"method": "r²SCAN+rVV10", "program": "our DFT code", "energy_above_hull_meV_per_atom": 56, "magnetic_order": "ferromagnetic", "kind_of_order_is_decided_in_this_method": false}, "notes_on_the_results": {"notes": ["The basins leave out 6% of the cell, where the density is under 0.001 electrons per bohr³.", "The remaining notes are on the crystal's structure and ground state.", "The crystal's relaxation began in space group P312 with 9 atoms in the primitive cell, and didn't keep that symmetry.", "The magnetic order is undecided, since an order that lay near or below parallel spins in rougher runs has no final run on this structure.", "The ground state leaves out spin–orbit coupling, which is strong on Ru, and can change or remove the moments, and with them the order and any gap."]}, "run_times": {"this_property": ["Our DFT code, r²SCAN+rVV10 single point with Bader charges (36 atoms, 48 k-points, spin-polarised): 3.9 min on 16 vCPUs (Intel Xeon)."]}}